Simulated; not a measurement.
{"formula": "LiEu4(CN2)3I3", "space_group": "P6_3/mmc", "property": "Mössbauer parameters", "of": {"nucleus": "151Eu"}, "method": {"name": "r²SCAN", "program": "dft", "known_error": "In our tests its isomer shifts missed 26 measured ones by 1.3 mm/s on average, of a range of 14."}, "notes": ["The parameters are for atoms at rest. Velocities are for the γ ray of 21.54 keV. The coupling is eQVzz, for the ground level's tabulated quadrupole moment Q of +903 mb (Stone, IAEA, INDC(NDS)-0833, 2021). A site's number counts its element's sites in the structure's order.", "The isomer shift is against EuF₃, from the density at the nucleus by a straight line that is fitted to the measured shifts of 26 sites. It spreads the shifts of Eu(II) about half as widely again as they are measured. For Eu(III) it has held only in oxides and a fluoride. Beside Cl and Br, r²SCAN left that ion partly divalent, and its shift 4 mm/s too low. We haven't compared this nucleus's calculated couplings with measured ones.", "Spin–orbit coupling is left out, which can move the gradients at and beside Eu and I. In our tests it moved some heavy elements' by next to nothing, and Bi's in Bi₂Se₃ by over half.", "The gradients are those of the magnetic state, whose order, uneven filling of the orbitals or slight distortion can give a site a gradient or an asymmetry that the structure's symmetry forbids.", "The remaining notes are on the crystal's structure and ground state.", "r²SCAN can make the volume of a compound of divalent Eu 5% too small.", "r²SCAN puts europium's filled 4f states too high, so the real gap may be much wider than r²SCAN's.", "The ground state's band edges weren't searched for again with spin–orbit coupling, so its gap with that may be too wide. The ground state's two gaps alone don't show whether spin–orbit coupling has inverted the bands.", "With spin–orbit coupling a gap in r²SCAN is usually too narrow, unless the bands are inverted, so it needn't be nearer the real one than the gap without.", "r²SCAN can choose the wrong magnetic order, or give one to a crystal that really has none."], "structure": {"cell": {"a": 10.698, "c": 6.769}, "sites": [["Li", "2a", 0, 0, 0], ["Eu", "2c", "1/3", "2/3", 0.25], ["Eu", "6h", 0.7868, 0.5736, 0.25], ["C", "6g", 0.5, 0, 0], ["N", "12k", 0.4342, 0.8684, 0.5241], ["I", "6h", 0.1309, 0.2618, 0.25]], "relaxed_in": "r²SCAN", "starting_structure": "a measured one from the Crystallography Open Database"}, "values": {"sites": {"Eu1": {"isomer_shift_mm_per_s": -12.9, "quadrupole_coupling_mm_per_s": -21.18, "Vzz_1e21_V_per_m2": -16.9, "asymmetry": 0, "Vzz_axis": "along c"}, "Eu2": {"isomer_shift_mm_per_s": -12.8, "quadrupole_coupling_mm_per_s": 11.8, "Vzz_1e21_V_per_m2": 9.39, "asymmetry": 0.5, "Vzz_axis": "at right angles to c"}}, "mean_isomer_shift_mm_per_s": -12.8}, "ground_state": {"method": "r²SCAN", "program": "dft", "energy_above_hull_meV_per_atom": 0, "magnetic_order": "ferromagnetic"}, "notes_on_the_results": {"notes": ["No hyperfine field is given, since in our tests at Eu and Gd its contact part was 3 to 8 times the whole measured field."]}, "run_times": {"this_property": ["r²SCAN single point with electric field gradients (34 atoms, 96 k-points, spin-polarised): 2.2 min on 16 vCPUs (AMD EPYC)."]}}